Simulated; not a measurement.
{"formula": "ScNbO4", "space_group": "Pnc2", "property": "spontaneous polarisation and its reversal", "method": {"name": "r²SCAN, by the Berry phase along a path from a relaxed non-polar structure, at 0 K", "program": "The DFT code, with our own scripts for that structure, the path, the branch and the barrier", "known_error": "In our tests on 22 ferroelectric phases, the polarisation at 0 K was typically 28% from the one measured at finite temperature and usually too high, by half or more in all five with barriers under 5 meV per atom. At worst it was 6.6 times the measured one in SrBi₂Ta₂O₉ and 3.5 times in Sn₂P₂S₆, or 1.9 and 2.3 times other published values, which we took up only after seeing those misses. No measurement tests the barrier or the field."}, "notes": ["The polarisation is the change from the reference, a non-polar structure halfway to the reversed crystal, on the one branch that the Berry phase follows over 7 points of a path from there to the crystal, which are interpolated and not relaxed. It is the charge that this route carries, and one that moves other atoms, or turns whole molecules, can give another size or the opposite sign.", "The reference was relaxed with its symmetry held, and is given with its own axes, origin and order of sites.", "The remaining notes are on the crystal's structure and ground state.", "In a wide-gap oxide of Ti, V, Nb, Ta, Mo or W, the gap in r²SCAN is typically 0 to 15% below the measured edge of absorption, by our tests."], "caution": "Some of these results are doubtful; see the notes after them.", "values": {"spontaneous_polarisation_μC_per_cm2": 0.4, "switching_barrier_upper_bound_meV_per_atom": 46.4, "polar_well_depth_upper_bound_meV_per_atom": 24.0, "ideal_switching_field_upper_bound_MV_per_cm": null, "its_components_along_the_axes_μC_per_cm2": {"c": 0.5}, "quanta_between_branches_μC_per_cm2": {"c": 65.2}, "shifts_along_the_polarisation_Å": {"Sc": 0.42, "Nb": -0.34, "O1": 0.33, "O2": -0.33}, "reference_band_gap_eV": 3.62, "reference_energy_above_the_crystal_meV_per_atom": 24.0, "reference_structure": {"space_group": "P4/nbm", "origin_choice": 2, "cell": {"a": 5.116, "c": 4.935}, "sites": [["Sc", "2a", 0.25, 0.25, 0], ["Nb", "2d", 0.75, 0.25, 0.5], ["O", "8m", 0.0511, 0.9489, 0.2501]]}}, "structure": {"cell": {"a": 5.104, "b": 4.813, "c": 5.705}, "sites": [["Sc", "2a", 0, 0, 0], ["Nb", "2b", 0.5, 0, 0.3667], ["O", "4c", 0.189, 0.2115, 0.2853], ["O", "4c", 0.337, 0.7397, 0.5658]], "relaxed_in": "r²SCAN", "starting_structure": "a calculated one from the Alexandria database"}, "ground_state": {"method": "r²SCAN", "program": "dft", "energy_above_hull_meV_per_atom": 14, "magnetic_order": "none"}, "notes_on_the_results": {"notes": ["The shifts of the crystal's sites run from the reference to the crystal, and are measured from the mean of the O atoms. The largest shift in any direction is 0.63 Å, of O.", "The path has a hump, 50% of the way from the crystal to the reference. It may be far smaller or absent on a better path, and another route could be easier. Without the hump, the barrier would be the reference's own height.", "No switching field is given, since that needs a clear barrier, and a polarisation that is sizeable and grows steadily all along the path.", "The path has a gap at every point that was calculated.", "Another reference, in space group P2/c, lies 277 meV per atom above the crystal. Its unrelaxed path's barrier is 277 meV per atom. By that route the polarisation would be 33.1 μC/cm² along +c, since other atoms end in other places, and so more or less charge is carried across the crystal.", "Another reference, in space group Pmna, lies 323 meV per atom above the crystal. Its unrelaxed path's barrier is 323 meV per atom. By that route the polarisation would be 131 μC/cm² along +c, since other atoms end in other places, and so more or less charge is carried across the crystal.", "Another reference, in space group Pmna, lies 323 meV per atom above the crystal. Its unrelaxed path's barrier is 323 meV per atom. By that route the polarisation would be 130 μC/cm² along −c, since other atoms end in other places, and so more or less charge is carried across the crystal.", "The search went on to far references, which take a large shear, or a shift of over 1.2 Å for some atom or 0.56 Å as a root mean square. Their paths' values are printed only for comparison, since a real crystal may well not switch by so long a route.", "A far one, in space group P4/nbm, lies 424 meV per atom above the crystal. Its unrelaxed path's barrier is 424 meV per atom, and it carries 65.7 μC/cm².", "A far one, in space group P2_1/c, lies 152 meV per atom above the crystal. Its unrelaxed path's barrier is 425 meV per atom, and it carries 0.4 μC/cm².", "The remaining notes are on the crystal's structure and ground state.", "The crystal lies 14 meV per atom above another structure of this formula, one from the Materials Project in space group P2/c."]}, "run_times": {"this_property": ["r²SCAN relaxation, 11 runs (12 atoms): from 6 s (72 k-points, 2 steps) to 21 s (72 k-points, 10 steps) on 4 vCPUs (AMD EPYC), summing to 2.3 min.", "r²SCAN relaxation, 3 runs (12 atoms, 2 steps): from 5 s (90 k-points) to 8 s (250 k-points) on 16 vCPUs (AMD EPYC), summing to 20 s.", "r²SCAN single point, 4 runs (12 atoms): from 7 s (250 k-points) to 10 s (280 k-points) on 4 vCPUs (AMD EPYC), summing to 34 s.", "r²SCAN single point with band energies, 12 runs (12 atoms): from 7 s (54 k-points, bands at 4 k-points) to 15 s (54 k-points, bands at 92 k-points) on 4 vCPUs (AMD EPYC), summing to 2.0 min.", "r²SCAN single point with band energies (12 atoms, 90 k-points, bands at 120 k-points): 7 s on 16 vCPUs (AMD EPYC).", "r²SCAN single point with Berry-phase polarisation, 46 runs (12 atoms): from 13 s (5×5×5 k-mesh) to 76 s (336 k-points) on 4 vCPUs (AMD EPYC), summing to 28 min.", "The learned potential PET-OMat, screening of polarisation-switching paths (12 atoms, 2 paths): 18 s on 4 vCPUs (AMD EPYC).", "Together these used 2.3 vCPU-hours."]}}